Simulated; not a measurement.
{"formula": "NaBaAlS3", "space_group": "Pnma", "property": "spin–orbit splittings at the band edges", "method": {"name": "r²SCAN with spin–orbit coupling", "program": "dft", "known_error": "In our tests on 11 semiconductors with no atom heavier than tellurium, r²SCAN's split-off energies were typically 5% under the measured ones (in Carrier and Wei, arXiv:cond-mat/0403409), while its gaps are usually too narrow, and its spin splittings have had only one test against measurement (Sakano et al., arXiv:1205.3005)."}, "notes": ["The bands, and so the gap, were made self-consistent with spin–orbit coupling, with no atom moved.", "The crystal has an inversion, which with time reversal keeps every level twofold, so no band's spins are split.", "The remaining notes are on the crystal's structure and ground state.", "The gap in r²SCAN is typically 20 to 30% too narrow, by our tests."], "caution": "The crystal's structure or ground state is in some doubt; see the notes after the results.", "structure": {"cell": {"a": 19.763, "b": 8.845, "c": 6.887}, "sites": [["Na", "4a", 0, 0, 0], ["Na", "4c", 0.102, 0.25, 0.3246], ["Ba", "8d", 0.169, 0.5104, 0.7361], ["Al", "4c", 0.3133, 0.25, 0.749], ["Al", "4c", 0.457, 0.25, 0.8924], ["S", "4c", 0.0572, 0.25, 0.7518], ["S", "4c", 0.2422, 0.25, 0.9973], ["S", "4c", 0.2488, 0.25, 0.4878], ["S", "4c", 0.4543, 0.25, 0.2169], ["S", "8d", 0.1108, 0.5575, 0.2697]], "relaxed_in": "r²SCAN", "starting_structure": "a measured one from the Crystallography Open Database"}, "values": {"r²SCAN_gap_without_the_coupling_eV": 3.1, "r²SCAN_gap_with_the_coupling_eV": 3.1, "valence_top_at": "Γ", "conduction_bottom_at": "Γ", "valence_spin_splitting_meV": 0, "valence_spin_splitting_coefficient_α_eV_Å": 0, "conduction_spin_splitting_meV": 0, "conduction_spin_splitting_coefficient_α_eV_Å": 0}, "ground_state": {"method": "r²SCAN", "program": "dft", "energy_above_hull_meV_per_atom": 0, "magnetic_order": "none"}, "notes_on_the_results": {"notes": ["Without the coupling, neither edge is a threefold level that lies clear of the other bands, so no split-off energy is given.", "The remaining notes are on the crystal's structure and ground state.", "The crystal's relaxation moved far from the starting structure."]}, "run_times": {"this_property": ["r²SCAN+SOC single point with band energies (48 atoms, 8 k-points, with a search for the band edges over many further k-points): 63 s on 16 vCPUs (AMD EPYC)."]}}